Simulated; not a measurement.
{"material": "Ni₂In₃ on diamond(110)", "family": "contacts to diamond", "design": {"semiconductor": "diamond", "face": "(110)", "contact": "Ni2In3", "termination": null}, "name": "Ni₂In₃ on diamond(110)", "semiconductor": "diamond", "semiconductor_face": "(110)", "contact": "Ni2In3", "contact_structure": "relaxed from COD 1538148", "contact_space_group": "P-3m1", "spin": "none, so any magnetic order is left out", "terminating_element": null, "segregated_element": null, "method": "Periodic cells of alternating semiconductor and contact, each with two interfaces and its own orientation of the contact, which takes the strain. The learned potential PET-MAD chose each cell's endings and arrangement. Our DFT code then relaxed all but the semiconductor's middle in r²SCAN (PAW, 480 eV). A barrier joins r²SCAN's Fermi level to the bulk's HSE06 band edges through the electrostatic potential in that middle, with spin–orbit coupling in the valence edge. It and the interface energy are means of the cell's two interfaces. The interface energy is against the bulk semiconductor and the strained contact, whose strain energy is the learned potential's, at the chemical potentials given, which are in the middle of any range that is left free, and against the pure element for any added atoms. That with no reservoir has each cell at the potentials that favour it least, of those that the two crystals allow. A relaxation has settled once its forces are under 0.12 eV/Å and the next step promises under 0.03 eV, or once they are under 0.35 eV/Å and two steps have gained under 0.03 eV.", "check_against_measurements": {"summary": "This method failed its comparison with measurements on such contacts. Against published hole barriers of 38 contacts on bare or terminated diamond, it was 0.62 eV off (root mean square), and 0.31 eV too high on average. The difference between two contacts or terminations was 0.66 eV off, which ties with the 0.67 eV of predicting none. Compounds and interface energies are unchecked. That comparison came before terminated faces were made to keep their order, and a rerun of most of those cases was no better. The calculated gap is 5.30 eV, against a measured 5.47 (as quoted by Baumann and Nemanich, Journal of Applied Physics 83, 2072, 1998). So these values are this method's, and aren't known to be a real contact's.", "properties": {}}, "notes": ["with one cell, the barrier is that of the arrangement found, and another search could give a different one", "every interface is clean and at 0 K; the search lets the outer 3 to 4 Å of each crystal mix, which for a reactive metal can take up most or all of the contact, as that may be only 11 Å thick", "the search is short and can miss the lowest arrangement, and the barriers have no image lowering or band bending", "the k-mesh is shifted to leave out the zone's centre, so states at a band's very edge aren't sampled; a negative barrier means that the Fermi level lies in the band, and its size is rough", "VASP supplied the band edges' small steps from the k-mesh to the true extrema, and the spin–orbit shift"], "electron_barrier_eV": 4.04, "hole_barrier_eV": 1.26, "hse06_band_gap_eV": 5.3, "interface_energy_J_per_m2": 4.5, "interface_energy_with_no_reservoir_J_per_m2": 4.54, "values_are": "means over the cells", "cells_without_a_result": 0, "barrier_standard_error_eV": 0.14, "barrier_standard_error_is": "from the 0.14 eV by which such a contact's cells usually scatter", "chemical_potentials_against_the_elements_eV": {"C": 0.0, "Ni": -0.28, "In": -0.19}, "cells": [{"contact_face": "(01-11)", "contact_strains_percent": [-0.6, -5.2], "area_angstrom2": 53.8, "formula": "C156In24Ni15", "electron_barrier_eV": 4.04, "hole_barrier_eV": 1.26, "interface_energy_J_per_m2": 4.5, "k_mesh": [6, 2, 1], "largest_force_eV_per_angstrom": 0.334, "relaxation_settled": true, "thickest_mixed_layer_angstrom": 0.0, "contact_atoms": 39, "contact_atoms_over_3.6_angstrom_from_the_semiconductors": 27, "structure_from_the_learned_potential": {"lattice_angstrom": [[2.518, 3.561, 0.0], [-10.071, 7.121, 0.0], [-2.072, 3.405, 29.838]], "species": ["Ni", "Ni", "In", "In", "Ni", "Ni", "In", "In", "In", "In", "Ni", "Ni", "C", "C", "C", "C", "C", "C", "C", "C", "C", "C", "C", "C", "C", "C", "C", "C", "C", "C", "C", "C", "C", "C", "C", "C", "C", "C", "C", "C", "C", "C", "C", "C", "C", "C", "C", "C", "C", "C", "C", "C", "C", "C", "C", "C", "C", "C", "C", "C", "C", "C", "C", "C", "C", "C", "C", "C", "C", "C", "C", "C", "C", "C", "C", "C", "C", "C", "C", "C", "C", "C", "C", "C", "C", "C", "C", "C", "C", "C", "C", "C", "C", "C", "C", "C", "C", "C", "C", "C", "C", "C", "C", "C", "C", "C", "C", "C", "C", "C", "C", "C", "C", "C", "C", "C", "C", "C", "C", "C", "C", "C", "C", "C", "C", "C", "C", "C", "C", "C", "C", "C", "C", "C", "C", "C", "C", "C", "C", "C", "C", "C", "C", "C", "C", "C", "C", "C", "C", "C", "C", "C", "C", "C", "C", "C", "C", "C", "C", "C", "C", "C", "C", "C", "C", "C", "C", "C", "Ni", "In", "In", "In", "In", "In", "In", "Ni", "Ni", "In", "In", "Ni", "Ni", "In", "In", "In", "In", "Ni", "Ni", "In", "In", "Ni", "Ni", "In", "In", "In", "In"], "cartesian_positions_angstrom": [[-6.258, 6.377, -12.63], [0.166, 4.695, -12.734], [-2.194, 3.74, -12.258], [-6.069, 8.877, -12.015], [-1.779, 6.1, -11.821], [-8.362, 7.853, -11.367], [1.656, 3.373, -11.027], [-6.313, 5.999, -10.002], [-3.293, 5.809, -9.89], [-2.673, 2.034, -9.888], [0.161, 1.82, -9.508], [-6.446, 9.729, -9.508], [-1.236, 4.346, -8.202], [-3.782, 4.394, -8.2], [-6.33, 8.063, -8.218], [-5.066, 7.211, -8.219], [0.018, 3.488, -8.197], [-3.793, 8.003, -8.208], [-2.515, 3.577, -8.192], [-5.058, 3.617, -8.187], [-7.605, 7.21, -8.173], [1.285, 4.359, -8.148], [-8.86, 7.984, -8.074], [-10.048, 7.132, -8.066], [-3.788, 5.35, -6.965], [-1.252, 5.322, -6.973], [-5.056, 6.239, -6.981], [-6.315, 5.37, -6.963], [-2.526, 6.214, -6.972], [-2.522, 2.644, -6.952], [-1.263, 1.77, -6.926], [-7.567, 6.247, -6.935], [0.002, 2.644, -6.903], [-6.305, 8.916, -6.91], [-7.56, 9.763, -6.874], [1.252, 1.795, -6.876], [-5.032, 7.128, -5.689], [-5.041, 3.558, -5.689], [-3.784, 4.451, -5.687], [-3.777, 8.023, -5.684], [-1.259, 4.448, -5.679], [-2.518, 3.559, -5.685], [1.247, 4.442, -5.656], [-6.293, 8.008, -5.666], [-7.556, 7.124, -5.657], [-0.008, 3.551, -5.659], [-8.822, 7.998, -5.639], [-10.083, 7.112, -5.631], [-2.519, 6.234, -4.416], [-5.03, 6.234, -4.419], [-3.776, 5.342, -4.419], [-1.266, 5.339, -4.415], [-6.29, 5.347, -4.413], [-1.269, 1.777, -4.403], [-2.526, 2.672, -4.415], [-7.554, 6.229, -4.405], [-6.294, 8.899, -4.405], [-0.01, 2.666, -4.399], [1.252, 1.773, -4.395], [-7.559, 9.784, -4.384], [-7.553, 7.121, -3.147], [-6.294, 8.011, -3.147], [-2.518, 7.121, -3.147], [-3.777, 4.451, -3.147], [-5.036, 7.121, -3.147], [-3.777, 8.011, -3.147], [-2.518, 3.561, -3.147], [-1.259, 4.451, -3.147], [-7.553, 10.682, -3.147], [-8.812, 8.011, -3.147], [0.0, 3.561, -3.147], [-1.259, 0.89, -3.147], [-6.294, 8.902, -1.888], [-7.553, 6.231, -1.888], [-3.777, 5.341, -1.888], [-2.518, 6.231, -1.888], [-6.294, 5.341, -1.888], [-5.036, 6.231, -1.888], [-1.259, 5.341, -1.888], [-2.518, 2.67, -1.888], [-8.812, 8.902, -1.888], [-7.553, 9.792, -1.888], [-1.259, 1.78, -1.888], [0.0, 2.67, -1.888], [-7.553, 7.121, -0.629], [-6.294, 8.011, -0.629], [-2.518, 7.121, -0.629], [-3.777, 4.451, -0.629], [-5.036, 7.121, -0.629], [-3.777, 8.011, -0.629], [-2.518, 3.561, -0.629], [-1.259, 4.451, -0.629], [-7.553, 10.682, -0.629], [-8.812, 8.011, -0.629], [0.0, 3.561, -0.629], [1.259, 4.451, -0.629], [-6.294, 8.902, 0.629], [-7.553, 6.231, 0.629], [-3.777, 5.341, 0.629], [-2.518, 6.231, 0.629], [-6.294, 5.341, 0.629], [-5.036, 6.231, 0.629], [-1.259, 5.341, 0.629], [-2.518, 2.67, 0.629], [-8.812, 8.902, 0.629], [-7.553, 9.792, 0.629], [-1.259, 1.78, 0.629], [0.0, 2.67, 0.629], [-7.553, 7.121, 1.888], [-6.294, 8.011, 1.888], [-2.518, 7.121, 1.888], [-3.777, 4.451, 1.888], [-5.036, 7.121, 1.888], [-3.777, 8.011, 1.888], [-2.518, 3.561, 1.888], [-1.259, 4.451, 1.888], [-7.553, 10.682, 1.888], [-8.812, 8.011, 1.888], [0.0, 3.561, 1.888], [1.259, 4.451, 1.888], [-6.294, 8.902, 3.147], [-7.553, 6.231, 3.147], [-3.777, 5.341, 3.147], [-2.518, 6.231, 3.147], [-6.294, 5.341, 3.147], [-5.036, 6.231, 3.147], [-1.259, 5.341, 3.147], [-2.518, 2.67, 3.147], [-8.812, 8.902, 3.147], [-7.553, 9.792, 3.147], [-1.259, 1.78, 3.147], [0.0, 2.67, 3.147], [2.508, 3.559, 4.397], [-5.04, 7.124, 4.403], [-7.562, 7.116, 4.399], [-8.819, 7.999, 4.399], [-6.302, 8.005, 4.402], [-3.78, 8.012, 4.405], [1.255, 4.452, 4.406], [-0.001, 3.56, 4.404], [-3.779, 4.456, 4.411], [-2.519, 3.567, 4.416], [-1.262, 4.458, 4.416], [-5.037, 3.565, 4.41], [-7.567, 6.209, 5.66], [-6.311, 5.36, 5.656], [0.0, 2.649, 5.664], [-5.043, 6.231, 5.67], [-8.814, 8.887, 5.663], [-1.26, 1.797, 5.67], [-6.308, 8.903, 5.662], [-7.563, 9.737, 5.67], [-3.782, 5.364, 5.681], [-2.512, 2.673, 5.686], [-2.526, 6.243, 5.693], [-1.254, 5.366, 5.703], [-0.01, 0.049, 6.768], [1.276, 4.372, 6.875], [0.01, 3.579, 6.889], [-7.544, 7.12, 6.895], [-5.069, 7.177, 6.892], [-6.327, 7.959, 6.89], [-3.772, 4.432, 6.911], [-8.836, 7.905, 6.916], [-5.047, 3.659, 6.918], [-2.511, 3.625, 6.929], [-1.234, 4.412, 6.928], [-6.314, 4.492, 6.934], [-6.326, 6.032, 8.369], [0.128, 1.993, 8.525], [-3.572, 6.045, 8.577], [-2.848, 2.202, 8.664], [-6.301, 8.914, 8.947], [-4.896, 4.578, 10.541], [1.592, 3.066, 10.599], [-4.825, 7.336, 10.634], [-1.13, 2.052, 10.788], [-7.15, 6.44, 11.156], [-0.934, 4.54, 11.312], [-3.149, 3.452, 12.1], [-6.839, 8.9, 12.034], [-3.176, 6.098, 12.449], [-9.377, 8.089, 12.475], [-5.185, 7.712, 13.474], [-1.477, 2.286, 13.625], [-7.72, 6.799, 13.8], [-1.452, 4.983, 13.974], [-7.445, 9.26, 14.709], [-3.763, 3.946, 14.619], [-3.558, 6.497, 15.13], [0.251, 1.118, 15.292], [-6.112, 5.701, 15.435], [0.186, 3.788, 15.576], [-8.269, 7.123, 17.043], [-1.929, 5.327, 16.762]]}, "structure_relaxed_in_r2scan": {"lattice_angstrom": [[2.518, 3.561, 0.0], [-10.071, 7.121, 0.0], [-2.022, 3.281, 29.738]], "species": ["Ni", "Ni", "In", "In", "Ni", "Ni", "In", "In", "In", "In", "Ni", "Ni", "C", "C", "C", "C", "C", "C", "C", "C", "C", "C", "C", "C", "C", "C", "C", "C", "C", "C", "C", "C", "C", "C", "C", "C", "C", "C", "C", "C", "C", "C", "C", "C", "C", "C", "C", "C", "C", "C", "C", "C", "C", "C", "C", "C", "C", "C", "C", "C", "C", "C", "C", "C", "C", "C", "C", "C", "C", "C", "C", "C", "C", "C", "C", "C", "C", "C", "C", "C", "C", "C", "C", "C", "C", "C", "C", "C", "C", "C", "C", "C", "C", "C", "C", "C", "C", "C", "C", "C", "C", "C", "C", "C", "C", "C", "C", "C", "C", "C", "C", "C", "C", "C", "C", "C", "C", "C", "C", "C", "C", "C", "C", "C", "C", "C", "C", "C", "C", "C", "C", "C", "C", "C", "C", "C", "C", "C", "C", "C", "C", "C", "C", "C", "C", "C", "C", "C", "C", "C", "C", "C", "C", "C", "C", "C", "C", "C", "C", "C", "C", "C", "C", "C", "C", "C", "C", "C", "Ni", "In", "In", "In", "In", "In", "In", "Ni", "Ni", "In", "In", "Ni", "Ni", "In", "In", "In", "In", "Ni", "Ni", "In", "In", "Ni", "Ni", "In", "In", "In", "In"], "cartesian_positions_angstrom": [[-6.261, 6.406, -12.593], [0.175, 4.772, -12.618], [-2.224, 3.84, -12.215], [-6.06, 8.913, -12.0], [-1.775, 6.186, -11.784], [-8.311, 7.863, -11.326], [1.691, 3.386, -10.952], [-6.294, 6.002, -9.986], [-3.286, 5.771, -9.898], [-2.68, 2.042, -9.871], [0.16, 1.793, -9.488], [-6.407, 9.708, -9.487], [-1.217, 4.35, -8.185], [-3.772, 4.392, -8.187], [-6.329, 8.055, -8.198], [-5.066, 7.222, -8.19], [0.038, 3.498, -8.18], [-3.787, 7.994, -8.199], [-2.502, 3.583, -8.177], [-5.05, 3.627, -8.169], [-7.607, 7.202, -8.158], [1.301, 4.37, -8.135], [-8.85, 7.997, -8.062], [-10.033, 7.134, -8.074], [-3.782, 5.354, -6.959], [-1.247, 5.329, -6.961], [-5.045, 6.246, -6.976], [-6.305, 5.377, -6.958], [-2.518, 6.215, -6.965], [-2.507, 2.642, -6.95], [-1.244, 1.77, -6.924], [-7.568, 6.241, -6.934], [0.011, 2.657, -6.898], [-6.307, 8.916, -6.906], [-7.556, 9.768, -6.874], [1.255, 1.799, -6.876], [-5.04, 7.132, -5.678], [-5.032, 3.564, -5.686], [-3.774, 4.45, -5.68], [-3.775, 8.013, -5.692], [-1.265, 4.442, -5.676], [-2.521, 3.549, -5.682], [1.255, 4.445, -5.655], [-6.297, 8.014, -5.66], [-7.556, 7.123, -5.658], [-0.006, 3.56, -5.653], [-8.812, 8.008, -5.631], [-10.073, 7.123, -5.636], [-2.516, 6.233, -4.417], [-5.037, 6.229, -4.418], [-3.776, 5.346, -4.414], [-1.261, 5.34, -4.417], [-6.296, 5.338, -4.417], [-1.264, 1.778, -4.404], [-2.521, 2.669, -4.408], [-7.549, 6.231, -4.405], [-6.291, 8.904, -4.398], [-0.007, 2.669, -4.397], [1.257, 1.783, -4.39], [-7.554, 9.79, -4.391], [-7.553, 7.121, -3.147], [-6.294, 8.011, -3.147], [-2.518, 7.121, -3.147], [-3.777, 4.451, -3.147], [-5.036, 7.121, -3.147], [-3.777, 8.011, -3.147], [-2.518, 3.561, -3.147], [-1.259, 4.451, -3.147], [-7.553, 10.682, -3.147], [-8.812, 8.011, -3.147], [0.0, 3.561, -3.147], [-1.259, 0.89, -3.147], [-6.294, 8.902, -1.888], [-7.553, 6.231, -1.888], [-3.777, 5.341, -1.888], [-2.518, 6.231, -1.888], [-6.294, 5.341, -1.888], [-5.036, 6.231, -1.888], [-1.259, 5.341, -1.888], [-2.518, 2.67, -1.888], [-8.812, 8.902, -1.888], [-7.553, 9.792, -1.888], [-1.259, 1.78, -1.888], [0.0, 2.67, -1.888], [-7.553, 7.121, -0.629], [-6.294, 8.011, -0.629], [-2.518, 7.121, -0.629], [-3.777, 4.451, -0.629], [-5.036, 7.121, -0.629], [-3.777, 8.011, -0.629], [-2.518, 3.561, -0.629], [-1.259, 4.451, -0.629], [-7.553, 10.682, -0.629], [-8.812, 8.011, -0.629], [0.0, 3.561, -0.629], [1.259, 4.451, -0.629], [-6.294, 8.902, 0.629], [-7.553, 6.231, 0.629], [-3.777, 5.341, 0.629], [-2.518, 6.231, 0.629], [-6.294, 5.341, 0.629], [-5.036, 6.231, 0.629], [-1.259, 5.341, 0.629], [-2.518, 2.67, 0.629], [-8.812, 8.902, 0.629], [-7.553, 9.792, 0.629], [-1.259, 1.78, 0.629], [0.0, 2.67, 0.629], [-7.553, 7.121, 1.888], [-6.294, 8.011, 1.888], [-2.518, 7.121, 1.888], [-3.777, 4.451, 1.888], [-5.036, 7.121, 1.888], [-3.777, 8.011, 1.888], [-2.518, 3.561, 1.888], [-1.259, 4.451, 1.888], [-7.553, 10.682, 1.888], [-8.812, 8.011, 1.888], [0.0, 3.561, 1.888], [1.259, 4.451, 1.888], [-6.294, 8.902, 3.147], [-7.553, 6.231, 3.147], [-3.777, 5.341, 3.147], [-2.518, 6.231, 3.147], [-6.294, 5.341, 3.147], [-5.036, 6.231, 3.147], [-1.259, 5.341, 3.147], [-2.518, 2.67, 3.147], [-8.812, 8.902, 3.147], [-7.553, 9.792, 3.147], [-1.259, 1.78, 3.147], [0.0, 2.67, 3.147], [2.512, 3.559, 4.396], [-5.034, 7.124, 4.398], [-7.559, 7.118, 4.399], [-8.816, 7.999, 4.402], [-6.296, 8.003, 4.402], [-3.776, 8.014, 4.403], [1.257, 4.448, 4.406], [-0.0, 3.564, 4.406], [-3.775, 4.456, 4.412], [-2.517, 3.568, 4.418], [-1.259, 4.455, 4.42], [-5.034, 3.568, 4.41], [-7.561, 6.216, 5.661], [-6.306, 5.363, 5.651], [0.004, 2.65, 5.664], [-5.041, 6.237, 5.663], [-8.815, 8.885, 5.664], [-1.256, 1.798, 5.67], [-6.299, 8.903, 5.66], [-7.559, 9.732, 5.67], [-3.78, 5.367, 5.675], [-2.512, 2.675, 5.694], [-2.523, 6.246, 5.694], [-1.255, 5.369, 5.707], [-0.0, 0.044, 6.764], [1.281, 4.368, 6.866], [0.015, 3.586, 6.882], [-7.54, 7.126, 6.886], [-5.067, 7.17, 6.886], [-6.322, 7.963, 6.875], [-3.768, 4.438, 6.909], [-8.827, 7.909, 6.902], [-5.048, 3.666, 6.904], [-2.508, 3.629, 6.934], [-1.232, 4.403, 6.919], [-6.313, 4.501, 6.922], [-6.322, 6.087, 8.332], [0.072, 1.959, 8.489], [-3.588, 6.051, 8.543], [-2.902, 2.251, 8.697], [-6.294, 8.923, 8.924], [-4.871, 4.536, 10.514], [1.596, 3.075, 10.52], [-4.786, 7.278, 10.587], [-1.117, 2.044, 10.78], [-7.121, 6.413, 11.091], [-0.868, 4.501, 11.365], [-3.115, 3.427, 12.036], [-6.814, 8.876, 11.9], [-3.143, 6.061, 12.42], [-9.349, 8.071, 12.429], [-5.17, 7.673, 13.39], [-1.459, 2.25, 13.598], [-7.702, 6.752, 13.709], [-1.436, 4.969, 13.972], [-7.412, 9.212, 14.643], [-3.726, 3.919, 14.611], [-3.532, 6.482, 15.1], [0.292, 1.063, 15.201], [-6.08, 5.666, 15.371], [0.207, 3.736, 15.554], [-8.227, 7.046, 16.951], [-1.892, 5.299, 16.749]]}}], "run_times": ["structure search with the learned potential PET-MAD, 2 runs (195 to 201 atoms): 1,166 to 1,427 s each on 16 vCPUs (AMD EPYC).", "r²SCAN relaxation in our DFT code (195 atoms): 428 s on 16 vCPUs (AMD EPYC).", "r²SCAN single point in our DFT code (195 atoms): 377 s on 16 vCPUs (AMD EPYC)."]}